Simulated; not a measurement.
{"formula": "MnCu6Zn", "space_group": "C2/m", "property": "magnetic ground state among collinear orders", "method": {"name": "r²SCAN", "program": "dft", "known_error": "On metals of V to Ni other than oxides and halides in our tests, it told rightly whether a magnet has a net moment or is an antiferromagnet in 82 of 96, made strong magnets' net moments 14% too large on average, and gave moments to 13 of 22 that have no magnetic order. Its competing phases and elements may have used any of our builds. Put on one zero, their energies agreed within 0.13 meV per atom in nine of ten, but about one magnetic run in fifty ended in another state."}, "notes": ["The moments are spins alone, and a site's is that within a sphere whose radius is about 0.4 of its atom's shortest bond.", "A label such as Cu2 counts that element's sites, in the structure's order.", "Plain r²SCAN's moments in the antiferromagnetic metals that we tested were about right where the measured ones are large, but 1 to 2 μB too high where those are about 2 μB or less. Plain r²SCAN also gives moments, small or large, to many metals that have no magnetic order."], "caution": "Some of these results are doubtful; see the notes after them.", "structure": {"cell": {"a": 8.165, "b": 3.638, "c": 7.268, "beta": 116.55}, "sites": [["Mn", "2a", 0, 0, 0], ["Cu", "4i", 0.2505, 0, 0.3768], ["Cu", "4i", 0.2505, 0, 0.8739], ["Cu", "4i", 0.4991, 0, 0.2521], ["Zn", "2c", 0, 0, 0.5]], "relaxed_in": "r²SCAN", "starting_structure": "a calculated one from the Alexandria database"}, "values": {"magnetic_order": "antiferromagnetic", "kind_of_order_is_decided_in_this_method": true, "net_moment_μB_per_formula_unit": 0.0, "site_moments_μB": {"Mn": [3.84, -3.84], "Cu2": [0.07, -0.07], "Cu3": [0.04, -0.04]}, "list_of_orders": [{"order": "the ground state's order (spins opposed in none of the Mn–Mn pairs at 3.63 Å, none at 4.47 Å, half at 6.81 Å, none at 7.25 Å and all at 7.28 Å)", "energy_meV_per_magnetic_atom": -36}, {"order": "parallel spins", "energy_meV_per_magnetic_atom": 0}, {"order": "spins opposed in none of the Mn–Mn pairs at 3.63 Å, all at 4.47 Å, half at 6.81 Å, none at 7.25 Å and all at 7.28 Å", "energy_meV_per_magnetic_atom": 33}, {"order": "spins opposed in all of the Mn–Mn pairs at 3.63 Å, half at 4.47 Å, half at 6.81 Å, none at 7.25 Å and none at 7.28 Å", "energy_meV_per_magnetic_atom": 54}]}, "ground_state": {"method": "r²SCAN", "program": "dft", "energy_above_hull_meV_per_atom": 9}, "notes_on_the_results": {"notes": ["By their coarse meshes of k-points, the list's energies can be several meV off.", "Spins are parallel out to 4.47 Å, and opposed in half of the Mn–Mn pairs at 6.81 Å and in half at 7.27 Å. The spins form alternating (001) layers, 6.5 Å apart.", "This is the lowest state found from seven collinear starts. The list's distances and energies, per Mn, are from rougher runs with fewer k-points, on the structure relaxed from parallel spins. With the two compared states relaxed and with the full k-points, this state lies 32 meV per Mn below parallel spins. The list leaves out further states, from +60 up."]}}